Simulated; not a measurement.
{"formula": "C13H24ClNO", "space_group": "P-1", "property": "effective masses", "method": {"name": "r²SCAN+rVV10 without spin–orbit coupling or phonons, as the bare bands' conductivity masses, averaged over each edge's carriers at 300 K", "program": "The DFT code and BoltzTraP2 26.3.1"}, "notes": ["A carrier's mass is the harmonic mean over directions.", "The distance to the next band is the least at one k-point, among the states within 0.1 eV of the edge.", "A density-of-states mass gives the effective density of states at 300 K, and can lie under the conductivity mass where a band isn't parabolic.", "Values are capped at 50 mₑ. A heavier mass is only rough, and the interpolation's noise can make it far too light.", "Coordinates of k are in the reciprocal axes of the conventional cell.", "The remaining notes are on the crystal's structure and ground state.", "In a crystal of molecules, the gap in r²SCAN+rVV10 was typically 35 to 45% narrower than by G₀W₀ in our tests."], "values": {"electron_mass_mₑ": 23, "electron_masses_by_direction_mₑ": {"at 7° from a": 12, "at 17° from [1−1−1]": 37, "at 2° from [01−1]": 44}, "electron_density_of_states_mass_mₑ": 11, "effective_density_of_conduction_states_at_300_K_per_cm3": 9.4e+20, "conduction_bottom_at": "near k = (0.54, 0.25, 0.49)", "distance_to_the_next_conduction_band_eV": 0.12, "hole_mass_mₑ": "over 50", "hole_masses_by_direction_mₑ": {"at 26° from b": 46, "at 5° from [1−1−1]": "over 50", "at 26° from [1−11]": "over 50"}, "hole_density_of_states_mass_mₑ": 21, "effective_density_of_valence_states_at_300_K_per_cm3": 2.4e+21, "valence_top_at": "zone-boundary point k = (0.5, 0, 0.5)", "distance_to_the_next_valence_band_eV": 0.01}, "structure": {"cell": {"a": 8.042, "b": 8.375, "c": 10.687, "alpha": 80.85, "beta": 78.66, "gamma": 69.06}, "sites": [["C", "2i", 0.0292, 0.3189, 0.3422], ["C", "2i", 0.0873, 0.1866, 0.9122], ["C", "2i", 0.1488, 0.1559, 0.0296], ["C", "2i", 0.1593, 0.3991, 0.2589], ["C", "2i", 0.1825, 0.2469, 0.8031], ["C", "2i", 0.3072, 0.1837, 0.0393], ["C", "2i", 0.3386, 0.277, 0.8122], ["C", "2i", 0.3342, 0.702, 0.8486], ["C", "2i", 0.3795, 0.1344, 0.1641], ["C", "2i", 0.4016, 0.2436, 0.9291], ["C", "2i", 0.4162, 0.3185, 0.4576], ["C", "2i", 0.4134, 0.1964, 0.3689], ["C", "2i", 0.4645, 0.3913, 0.1742], ["H", "2i", 0.0336, 0.8375, 0.0965], ["H", "2i", 0.0433, 0.194, 0.3151], ["H", "2i", 0.0405, 0.3034, 0.4437], ["H", "2i", 0.0773, 0.1051, 0.1143], ["H", "2i", 0.1073, 0.596, 0.6689], ["H", "2i", 0.0701, 0.0393, 0.6047], ["H", "2i", 0.1257, 0.4388, 0.162], ["H", "2i", 0.1356, 0.2659, 0.7116], ["H", "2i", 0.1585, 0.5126, 0.2973], ["H", "2i", 0.1887, 0.9125, 0.5043], ["H", "2i", 0.2693, 0.6073, 0.8903], ["H", "2i", 0.2856, 0.4178, 0.4802], ["H", "2i", 0.2806, 0.7634, 0.7601], ["H", "2i", 0.317, 0.0483, 0.2265], ["H", "2i", 0.2944, 0.7994, 0.9157], ["H", "2i", 0.3225, 0.1262, 0.4133], ["H", "2i", 0.4181, 0.3191, 0.7282], ["H", "2i", 0.4112, 0.4461, 0.0847], ["H", "2i", 0.4295, 0.4971, 0.2331], ["H", "2i", 0.4554, 0.2409, 0.5459], ["H", "2i", 0.4521, 0.8962, 0.653], ["H", "2i", 0.5168, 0.3806, 0.4208], ["H", "2i", 0.4696, 0.7433, 0.0685], ["H", "2i", 0.5241, 0.0669, 0.149], ["O", "2i", 0.1942, 0.9687, 0.5759], ["N", "2i", 0.3536, 0.2813, 0.2416], ["Cl", "2i", 0.2004, 0.8004, 0.3249]], "relaxed_in": "r²SCAN+rVV10", "starting_structure": "a measured one from the Crystallography Open Database"}, "ground_state": {"method": "r²SCAN+rVV10", "program": "dft", "energy_above_hull_meV_per_atom": 109, "magnetic_order": "none"}, "notes_on_the_results": {"notes": ["The valence band comes within 0.02 eV of its top at a point near k = (0.54, 0.25, 0.49) too.", "Holes, whose edge lies at the zone-boundary point k = (0.5, 0, 0.5): 46.5 mₑ at 26° from b, 57 at 5° from [1−1−1] and 320 at 26° from [1−11], with a harmonic mean of 71. Their band comes within 0.02 eV of that edge at a point near k = (0.54, 0.25, 0.49), where the gap counts as direct. Their density-of-states mass, with all bands and valleys, is 20.8 mₑ. At the edge's own wavevector, the next band lies 0.08 eV lower. Among the states within 0.1 eV of the edge, that vertical distance falls to about 0.01 eV.", "The remaining notes are on the crystal's structure and ground state.", "Its volume ends 5% smaller than in the measured structure from which it began. The calculation leaves out thermal and zero-point expansion."], "on_the_method": {"known_error": "We have no test on crystals of molecules or on bands as narrow as its electrons' and holes', whose masses depend strongly on the functional, and whose real carriers often hop as small polarons."}}, "run_times": {"this_property": ["r²SCAN+rVV10 single point with band energies, 5 runs (80 atoms, 18 k-points): from 6 s (bands at 2 k-points) to 91 s (bands at 320 k-points) on 16 vCPUs, summing to 3.0 min.", "BoltzTraP2, band interpolation and Boltzmann transport (80 atoms, 10 bands, 92 irreducible k-points): 3 s on 4 vCPUs (AMD EPYC).", "Together these used 48 vCPU-minutes."]}}